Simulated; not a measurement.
{"material": "amorphous Ta₇₀C₃₀", "nominal_atomic_percent": {"C": 30, "Ta": 70}, "how_its_cells_were_made": "The learned potential PET-MAD-S 1.6 cooled 6 melts of about 100 atoms (starting temperature 4500 K) at 120 to 370 K/ps, with its pressure corrected to DFT's, to 45% of their starting temperature, and then to 300 K in a few ps. VASP, in r²SCAN at one k-point, without spin, then relaxed each glass's atoms and volume at 0 K. So fast a quench leaves more disorder than a real glass has, and the composition may really crystallise or unmix.", "cell": "Number 5 of 6. One cell's values scatter about the glass's.", "atoms_in_the_cell": {"C": 30, "Ta": 70}, "structure": {"method": "A learned potential's quench, relaxed in r²SCAN by VASP.", "cubic_cell_side_angstrom": 11.374, "positions_angstrom": {"C": [[4.51, 4.19, 9.28], [1.35, 10.19, 1.06], [2.03, 11.29, 4.83], [9.93, 11.23, 8.46], [4.34, 5.46, 5.03], [2.27, 1.47, 8.34], [0.91, 9.47, 6.21], [7.16, 6.71, 7.8], [6.68, 5.44, 0.33], [10.23, 7.37, 7.22], [4.7, 10.18, 10.77], [1.17, 5.29, 7.77], [7.81, 7.34, 4.1], [7.81, 2.91, 8.64], [3.13, 5.89, 1.78], [7.33, 0.55, 3.05], [1.93, 7.43, 4.3], [6.77, 3.57, 5.75], [3.23, 2.44, 0.53], [2.23, 7.74, 9.59], [10.17, 2.86, 10.04], [0.1, 0.96, 2.69], [2.13, 4.82, 10.66], [10.9, 3.1, 5.93], [5.18, 8.47, 2.18], [6.73, 9.12, 6.49], [8.79, 9.28, 0.99], [5.85, 2.97, 2.11], [10.72, 0.28, 10.98], [9.73, 3.77, 2.82]], "Ta": [[0.17, 4.11, 3.95], [3.45, 9.46, 0.96], [10.57, 7.79, 0.72], [1.98, 4.01, 1.19], [7.15, 1.75, 6.91], [8.24, 4.07, 10.52], [10.46, 5.13, 1.03], [8.12, 10.48, 7.58], [9.5, 6.05, 3.54], [4.89, 10.11, 7.09], [6.92, 8.48, 8.84], [6.13, 8.69, 4.45], [5.21, 3.77, 0.24], [0.26, 1.27, 9.26], [8.89, 3.52, 5.0], [9.8, 3.25, 7.94], [3.07, 3.6, 4.74], [3.09, 11.09, 9.45], [10.71, 9.43, 7.61], [10.72, 5.34, 6.6], [4.25, 1.49, 7.51], [1.57, 0.95, 0.41], [10.58, 10.74, 1.46], [9.04, 8.92, 3.16], [2.34, 6.04, 6.0], [6.33, 2.31, 4.07], [11.13, 10.53, 4.62], [10.15, 0.99, 6.53], [9.08, 6.45, 8.93], [7.74, 10.97, 4.87], [3.02, 5.74, 8.9], [0.96, 9.56, 10.45], [3.83, 2.05, 2.54], [7.74, 4.12, 2.07], [5.93, 2.54, 9.44], [0.03, 7.72, 5.32], [7.49, 4.65, 7.42], [9.23, 9.88, 10.35], [0.37, 7.1, 8.77], [8.77, 1.21, 9.64], [9.32, 1.44, 3.23], [7.12, 1.44, 1.12], [1.93, 6.8, 0.11], [3.93, 7.15, 3.54], [4.73, 4.72, 2.78], [5.44, 10.84, 2.87], [4.28, 8.35, 9.74], [8.07, 7.06, 11.36], [1.21, 6.15, 2.81], [5.98, 5.8, 9.47], [6.59, 5.52, 4.74], [0.95, 1.67, 4.57], [1.39, 3.16, 7.09], [2.77, 9.27, 4.98], [4.74, 6.77, 0.62], [1.7, 0.04, 6.87], [6.52, 9.44, 0.62], [4.06, 0.71, 4.99], [2.16, 11.2, 2.79], [4.56, 0.72, 0.28], [2.36, 8.67, 7.66], [4.79, 4.17, 6.93], [6.22, 11.08, 9.55], [6.79, 6.86, 2.31], [10.37, 2.43, 0.76], [0.9, 8.72, 2.63], [8.32, 7.64, 6.2], [5.05, 7.13, 6.79], [2.9, 2.86, 9.86], [0.29, 4.39, 9.7]]}}, "density": {"method": "The volume that VASP's r²SCAN gave after the learned potential's quench.", "known_error": "Against 31 measured amorphous metals it was 3% high on average, and its root-mean-square error in a change was 9%.", "g_per_cm3": 14.7}, "resistivity": {"method": "Calculated by the Kubo–Greenwood formula, in r²SCAN without spin, by our plane-wave PAW DFT code, at 500 eV on a shifted 3×3×3 mesh. The formula's delta function is broadened to a half-width of 0.1 eV at 1/e of its height. The conductivity is averaged over the axes. The structure is VASP's relaxed one, with no thermal motion, so the temperature enters only by the Fermi function. Spin–orbit coupling, localisation beyond the cell, and a real sample's impurities, voids and surfaces are left out.", "known_error": "It narrowly missed our bar on 93 measured amorphous metals with under 40% of Mn, Fe and Co. It was about 10% low on average, and the root-mean-square error of the logarithm was 26% (32% among films), against 53% for one constant. By a split made afterwards, the 71 that are based on transition metals give 21% against 28%, with 83% of clearly different pairs in the right order, where our bar is 85%. All ten that measure over 300 µΩ cm came out at 0.4 to 0.7 of that. Only one of the 93 held nitrogen, and none was a boride or phosphide of an early transition metal.", "at_300_k_microohm_cm": 192.0, "at_other_broadenings_microohm_cm": {"0.05 eV": 210.0, "0.2 eV": 193.0, "0.4 eV": 188.0}, "notes_on_the_results": {"cautions": ["Among the checked alloys that were calculated at 100 to 200 µΩ cm, one constant did as well as this method (22%), so a small difference from another such alloy may not be real."]}}, "density_of_states": {"method": "Our sums over the same levels, in r²SCAN without spin, by our plane-wave PAW DFT code, each broadened by exp(−x²/s²) with s = 0.15 eV, and counting both spins.", "known_error": "It wasn't checked against measurements. A measured Sommerfeld coefficient is larger than the bare one, by the electrons' coupling to vibrations and spins.", "at_the_fermi_level_per_ev_and_atom": 0.48}, "run_times": ["r²SCAN ground state and Kubo–Greenwood sums in our DFT code (100 atoms): 206 s on 16 vCPUs (AMD EPYC)."]}